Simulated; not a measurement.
{"formula": "BiMgRh2O6", "space_group": "R3", "property": "magnetic ground state among collinear orders", "method": {"name": "r²SCAN", "program": "dft", "known_error": "On oxides and halides that come out as metals without a U in our tests, it told rightly whether a magnet has a net moment or is an antiferromagnet in 25 of 44, and gave moments to 32 of 38 that have no magnetic order. Its competing phases and elements may have used any of our builds. Put on one zero, their energies agreed within 0.13 meV per atom in nine of ten, but about one magnetic run in fifty ended in another state."}, "notes": ["The moments are spins alone, and a site's is that within a sphere whose radius is about 0.4 of its atom's shortest bond.", "A label such as Rh1 counts that element's sites, in the structure's order.", "The values with spin–orbit coupling rest on a further run, with no atom moved and the spins started along c. All the others leave it out.", "The polarisation is averaged over about 0.1 eV.", "Without a U, r²SCAN can turn an insulating oxide or halide with moments into a metal.", "r²SCAN can give a metal moments that are too large, or that the real one lacks, and can choose the wrong order."], "caution": "Some of these results are doubtful; see the notes after them.", "values": {"magnetic_order": "ferromagnetic", "kind_of_order_is_decided_in_this_method": false, "net_moment_μB_per_formula_unit": 0.59, "magnetisation_T": 0.061, "site_moments_μB": {"Rh1": 0.11, "Rh2": 0.09, "O1": 0.04, "O2": 0.06}, "spin_polarisation_at_fermi_level_percent": 28, "with_spin_orbit": {"net_spin_moment_μB_per_formula_unit": 0.66}, "without_it_on_the_same_k_points": {"net_spin_moment_μB_per_formula_unit": 0.7}, "list_of_orders": [{"order": "parallel spins", "energy_meV_per_magnetic_atom": 0}, {"order": "no moments", "energy_meV_per_magnetic_atom": 2.9}]}, "structure": {"cell": {"a": 5.4, "c": 13.568}, "sites": [["Bi", "3a", 0, 0, 0], ["Mg", "3a", 0, 0, 0.4866], ["Rh", "3a", 0, 0, 0.2756], ["Rh", "3a", 0, 0, 0.7792], ["O", "9b", 0.0218, 0.7125, 0.8727], ["O", "9b", 0.0289, 0.4127, 0.042]], "relaxed_in": "r²SCAN", "starting_structure": "a calculated one from the Alexandria database"}, "ground_state": {"method": "r²SCAN", "program": "dft", "energy_above_hull_meV_per_atom": 91}, "notes_on_the_results": {"notes": ["By their coarse meshes of k-points, the list's energies can be several meV off.", "The magnetic order is undecided, since the lowest states are too close to rank with confidence. One of them has no moments, and the values are for another. The pairs that O bridges at over 140° are Rh–O–Rh at 3.88 Å (146°).", "No state is clearly lower than this one, of those found from seven collinear starts. The list's distances and energies, per Rh, are from rougher runs with fewer k-points, on the structure relaxed from parallel spins. With the full k-points, and relaxed only where that promised a gain, the best other state lies 1.3 meV per Rh higher. One rougher run, whose opposed spins are slight within the atomic spheres, ended 1.2 meV per Rh below parallel spins, and isn't counted among the other states.", "It isn't a half-metal: the majority spin has a gap of 0.93 eV, but the Fermi level lies 0.07 eV below it."]}}